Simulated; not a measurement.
{"formula": "CeTc4P2", "space_group": "Cmmm", "property": "plasma frequency and Fermi velocity", "method": {"name": "r²SCAN", "program": "The DFT code and BoltzTraP2 26.3.1", "known_error": "In our tests on 28 metals, its plasma frequencies missed the measured ones by 13% in the median and were mostly too high, most of all in the magnets Fe and FeSn, at 1.7 and 2.6 times the measured."}, "notes": ["BoltzTraP2 interpolated the bands from 16944 irreducible k-points. The sums over the Fermi surface are at 300 K, without spin–orbit coupling. The plasma frequency is Drude's, unscreened. All electrons are taken to have one mean free path λ, which isn't calculated. Correlations that make electrons heavier are left out.", "These are the figures of the magnetic order that is given, and can change much with that order.", "Where Ce's 4f states lie at the Fermi level, their correlation can make the real velocity and plasma frequency far lower.", "The remaining notes are on the crystal's structure and ground state.", "r²SCAN leaves the 4f electron of trivalent Ce at the Fermi level, which can make an insulator a metal. A partly filled 4f shell has several states in r²SCAN, and a calculation can end in one that is up to 0.1 eV per atom above the lowest.", "r²SCAN can give a metal moments that are too large, or that the real one lacks, and can choose the wrong order."], "values": {"plasma_frequency_eV": 1.85, "rms_fermi_velocity_1e5_m_per_s": 1.45, "resistivity_times_mean_free_path_1e-16_ohm_m2": 28.2, "lowest_plasma_frequency_eV": 1.18, "highest_plasma_frequency_eV": 2.11, "resistivity_times_mean_free_path_along_best_axis_1e-16_ohm_m2": 22.6, "resistivity_times_mean_free_path_along_worst_axis_1e-16_ohm_m2": 50.8}, "structure": {"cell": {"a": 4.073, "b": 13.576, "c": 4.02}, "sites": [["Ce", "2a", 0, 0, 0], ["Tc", "4i", 0, 0.3067, 0], ["Tc", "4j", 0, 0.1845, 0.5], ["P", "4j", 0, 0.41, 0.5]], "relaxed_in": "r²SCAN", "starting_structure": "a calculated one from the Alexandria database"}, "ground_state": {"method": "r²SCAN", "program": "dft", "energy_above_hull_meV_per_atom": 0, "magnetic_order": "antiferromagnetic"}, "notes_on_the_results": {"notes": ["The plasma frequency is 2.11 eV along a, 2.10 along c and 1.18 along b, with a root mean square of 1.85. On their own k-mesh, these sums have 0.99 states per eV and atom at the Fermi level.", "The resistivity times λ is 22.6 × 10⁻¹⁶ Ω m² along a, 23.6 along c and 50.8 along b, with a harmonic mean of 28.2."]}, "run_times": {"this_property": ["r²SCAN single point with band energies, 54 runs (14 atoms, 384 k-points, spin-polarised): from 54 s (bands at 93 k-points) to 3.9 min (bands at 565 k-points) on 16 vCPUs (Intel Xeon), summing to 2.1 h.", "BoltzTraP2, band interpolation and Boltzmann transport, 4 runs (14 atoms, 18 bands): from 4 s (93 irreducible k-points) to 19 s (2,076 irreducible k-points) on 4 vCPUs (Intel Xeon), summing to 32 s.", "BoltzTraP2, band interpolation and Boltzmann transport, 2 runs (14 atoms, 18 bands): 2.7 min (5,899 irreducible k-points) and 20 min (16,944 irreducible k-points) on 32 vCPUs.", "Together these used 46 vCPU-hours."]}}